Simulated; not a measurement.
{"formula": "Rb4NaPu3O12", "space_group": "C2/m", "property": "electric field gradients and quadrupole couplings", "method": {"name": "r²SCAN+U (U = 1 eV on Pu)", "program": "dft", "known_error": "In our tests on 74 crystals, none a known magnet or with a U, 83 quadrupole couplings lay typically 10% from the measured ones, but small ones can be far off, and in four salts with nearly degenerate d orbitals Fe's Mössbauer splittings were mostly 1.6 to 3 times too large."}, "notes": ["The gradients are for atoms at rest. Vzz is the tensor's principal value of largest size. A coupling is the size of eQVzz/h, for the isotope's tabulated quadrupole moment Q (Stone, IAEA, INDC(NDS)-0833, 2021). A site's number counts its element's sites in the structure's order.", "Spin–orbit coupling is left out, which can move the gradients at and beside Pu. In our tests it moved some heavy elements' by next to nothing, and Bi's in Bi₂Se₃ by over half.", "The gradients are those of the magnetic state, whose order, uneven filling of the orbitals or slight distortion can give a site a gradient or an asymmetry that the structure's symmetry forbids. Where it makes a site's atoms differ, the largest is given. An NQR line leaves out the hyperfine field of that order, which would split it.", "The remaining notes are on the crystal's structure and ground state.", "r²SCAN+U can choose the wrong magnetic order, or give one to a crystal that really has none.", "With a U, an order of the f orbitals can distort a crystal far more than it really does."], "caution": "Some of these results are doubtful; see the notes after them.", "values": {"sites": {"Rb1": {"Vzz_1e21_V_per_m2": 2.83, "asymmetry": 0.1, "isotope": "87Rb", "quadrupole_coupling_size_MHz": 9.14, "highest_NQR_line_MHz": 4.58}, "Rb2": {"Vzz_1e21_V_per_m2": 3.28, "asymmetry": 0.38, "isotope": "87Rb", "quadrupole_coupling_size_MHz": 10.6, "highest_NQR_line_MHz": 5.42}, "Rb3": {"Vzz_1e21_V_per_m2": 3.08, "asymmetry": 0.26, "isotope": "87Rb", "quadrupole_coupling_size_MHz": 9.94, "highest_NQR_line_MHz": 5.02}, "Na": {"Vzz_1e21_V_per_m2": -0.186, "asymmetry": 0.0, "Vzz_axis": "along a (towards a neighbouring O)", "isotope": "23Na", "quadrupole_coupling_size_MHz": 0.467, "highest_NQR_line_MHz": 0.233}, "Pu1": {"Vzz_1e21_V_per_m2": null}, "Pu2": {"Vzz_1e21_V_per_m2": null}, "O1": {"Vzz_1e21_V_per_m2": 4.62, "asymmetry": 0.04, "isotope": "17O", "quadrupole_coupling_size_MHz": 2.86, "highest_NQR_line_MHz": 0.858}, "O2": {"Vzz_1e21_V_per_m2": 6.04, "asymmetry": 0.0, "isotope": "17O", "quadrupole_coupling_size_MHz": 3.74, "highest_NQR_line_MHz": 1.12}, "O3": {"Vzz_1e21_V_per_m2": 5.62, "asymmetry": 0.21, "isotope": "17O", "quadrupole_coupling_size_MHz": 3.48, "highest_NQR_line_MHz": 1.03}, "O4": {"Vzz_1e21_V_per_m2": 5.02, "asymmetry": 0.15, "isotope": "17O", "quadrupole_coupling_size_MHz": 3.11, "highest_NQR_line_MHz": 0.928}}}, "structure": {"cell": {"a": 8.634, "b": 12.223, "c": 7.471, "beta": 125.08}, "sites": [["Rb", "2a", 0, 0, 0], ["Rb", "2b", 0, 0.5, 0], ["Rb", "4f", 0.25, 0.25, 0.5], ["Na", "2c", 0, 0, 0.5], ["Pu", "2d", 0, 0.5, 0.5], ["Pu", "4e", 0.25, 0.25, 0], ["O", "4g", 0, 0.2492, 0], ["O", "4i", 0.284, 0, 0.5001], ["O", "8j", 0.1202, 0.3795, 0.7407], ["O", "8j", 0.141, 0.1433, 0.7866]], "relaxed_in": "r²SCAN+U (U = 1 eV on Pu)", "starting_structure": "a calculated one from the Alexandria database"}, "ground_state": {"method": "r²SCAN+U", "program": "dft", "energy_above_hull_meV_per_atom": 0, "magnetic_order": "ferrimagnetic"}, "notes_on_the_results": {"notes": ["In 10²¹ V/m², Vzz comes out as +90.0 (asymmetry 0.00) at Pu1 and +87.5 (asymmetry 0.24) at Pu2. That isn't given as a value, since the f shell may be partly filled, and this calculation can't be relied on for which of its orbitals are filled.", "The remaining notes are on the crystal's structure and ground state.", "The crystal's structure is within 0.1 Å of space group I4/mmm.", "The crystal's relaxation began in space group Im-3m with 20 atoms in the primitive cell, and didn't keep that symmetry.", "The ground state's moments on plutonium are the spins alone, without the orbital moments that spin–orbit coupling brings. The real moments on plutonium, and their order, may be quite different, or they may vanish.", "The electrons with a U may settle in several states, and this is the lowest that a search found in this cell."]}, "run_times": {"this_property": ["r²SCAN+U single point with electric field gradients (20 atoms, 120 k-points, spin-polarised): 62 s on 16 vCPUs (Intel Xeon)."]}}